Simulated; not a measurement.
{"material": "amorphous InGaZnO₄", "defect": "Zn in place of Ga", "method": "These results are calculated by density functional theory, in the hybrid HSE06 unless a key names another functional. The film is modelled by 6 periodic cells, with no surface, which were chosen from 8 for a low energy and a wide gap. First the learned potential PET-MAD-S 1.6 quenched them from the melt at about 60 K/ps, with springs to keep hot anions from pairing. r²SCAN then aged each by keeping whichever of over 100 local disturbances lowered it, and r²SCAN+rVV10 relaxed it to zero stress. Plain r²SCAN then relaxed its atoms once more. Each site is a random Ga atom of a cell. The film only relaxes about the defect, and isn't melted or annealed with it, so an impurity that was there during growth may be bonded otherwise. Our plane-wave PAW DFT code relaxed each charge at fixed volume and spin, first in r²SCAN (500 eV) from distorted starts and from the neighbouring charges' structures, and then in HSE06 (450 eV) from the best of those, at the k-point (¼, ¼, ¼), with Γ too for the band edges. Spin–orbit coupling and zero-point motion are left out. Charged cells have Kumagai and Oba's correction, and vertical levels that of Gake et al., both in our own code, with the film's dielectric constants from perturbation theory in r²SCAN, at Γ in one to three of its cells.", "known_error": "In our tests, mostly on vacancies, H and main-group guests in oxides and nitrides, a site's thermodynamic level in HSE06 moved by 0.05 eV in VASP at the same structures (root mean square), by 0.2 in a cell four times as large, and by 0.2 with 60% more starts, which moved a mean of six sites by 0.1. Most hardly moved, and a few by 1 eV or more. Those starts moved HSE06's vertical levels by 0.4 eV, and formation energies in both HSE06 and r²SCAN by 0.2, apart from two sites in Si₃N₄. Where we compared them, HSE06's gaps of such cells lay from about 1.5 eV under measured ones (SiO₂ and AlN) to about 1 over (Nb₂O₅), so whether a level near an edge is in a real film's gap isn't settled.", "check_against_measurements": "In HSE06, eleven vertical levels in amorphous oxides were 0.9 eV from measured absorption, photoemission and detrapping energies (root mean square), which misses our bar of 0.6, though an absorption also has the attraction that these leave out. The error in a change was 1.2 eV, against 2.1 for predicting none. HSE06's thermodynamic levels in two silicate glasses failed against redox potentials in melts: under 80% of pairs were in order, and changes were worse than predicting none. A melt compensates each charge and these cells don't, and the errors follow the defect's charge, by about 1 eV for each unit.", "definitions": "A level is the Fermi level at which two relaxed charges are equal in energy, whatever barrier lies between them. A vertical level keeps the atoms of its first charge, and has no attraction between electron and hole. Each method's edges are its own highest filled and lowest empty levels of the same cell with nothing added. They can be tail states, and they and the film's own traps can lie on the miscoordinated atoms that a fast quench leaves. U is the level at which a charge gains an electron less that at which it loses one. It is given only at sites where every carrier is on or beside the defect, and the spin on the Zn changes in both steps with no bond between anions made or broken, so its mean needn't be the difference of the mean levels. A carrier counts as spread if under about half of it lies in a sphere of 15 atoms' volume. So small a cell can't hold a shallow, hydrogen-like state. A state with no unpaired electron is spin-restricted. Each method has its own state of each charge, which is the lowest that it found, except that one with a spread carrier has to be 0.7 eV lower to count, and one with a carrier trapped elsewhere 0.5 eV. Charges that weren't tried can be lower, as the film itself can trap further carriers. A bond is any contact within 0.45 Å of the covalent radii's sum that no third atom bridges at over 80°. Formation energies have the Fermi level at the method's own valence edge, and exchange atoms with hcp Zn and α-Ga. They leave out what the glass itself gained, where undoing the defect shows a gain. If the Zn held all the change, its formal valence would be the charge plus 3. An atom's spin or share is that in its Voronoi cell.", "charges_tried": ["0", "−1"], "site": "5 of 6", "place_angstrom": [4.55, 5.73, 8.02], "bonds_of_the_Ga_that_was_there_in_r2scan": "O at 1.84, O at 1.86, O at 1.86, O at 1.93 Å", "the_host_cells_atoms_by_number_of_bonds_in_r2scan": {"Ga": {"4": 8, "5": 6, "6": 1}, "In": {"5": 9, "6": 6}, "O": {"3": 26, "4": 33, "5": 1}, "Zn": {"4": 9, "5": 6}}, "structure_before_relaxing_made_from_the_r2scan_host": {"lattice_angstrom": [[10.6, -0.059, 0.395], [-0.066, 11.175, 0.141], [0.393, 0.138, 10.858]], "positions_angstrom": {"Ga1": [1.38, 1.58, 4.5], "Ga2": [7.53, 7.0, 7.79], "Ga3": [9.62, 3.79, 11.62], "Ga4": [6.83, 8.03, 1.94], "Ga5": [9.24, 5.79, 5.77], "Ga6": [1.79, 3.6, 10.09], "Ga7": [7.7, 9.01, 9.91], "Ga8": [8.9, 9.95, 2.84], "Ga9": [10.63, 9.94, 10.48], "Ga10": [6.16, 10.02, 4.34], "Ga11": [10.18, 0.3, 7.82], "Ga12": [0.6, 0.94, 1.08], "Ga13": [3.79, 7.86, 2.95], "Ga14": [2.96, 10.73, 3.1], "In15": [4.74, 8.88, 8.29], "In16": [4.04, 1.18, 6.01], "In17": [5.61, 6.95, 5.17], "In18": [6.97, 5.19, 2.85], "In19": [2.23, 6.42, 6.03], "In20": [8.05, 1.34, 9.71], "In21": [6.56, 4.03, 5.97], "In22": [4.73, 2.64, 8.94], "In23": [10.04, 5.07, 8.82], "In24": [2.7, 0.05, 8.93], "In25": [8.59, 1.82, 3.44], "In26": [10.65, 8.45, 7.77], "In27": [0.81, 7.82, 3.64], "In28": [9.82, 7.12, 0.9], "In29": [0.23, 4.5, 3.02], "O30": [0.6, 2.84, 11.37], "O31": [8.21, 6.08, 9.19], "O32": [2.21, 4.14, 2.46], "O33": [0.51, 6.43, 2.05], "O34": [2.48, 11.25, 4.87], "O35": [0.88, 3.6, 8.49], "O36": [1.32, 8.24, 10.39], "O37": [10.33, 5.34, 10.89], "O38": [8.12, 6.76, 2.06], "O39": [5.58, 7.15, 3.04], "O40": [2.74, 2.77, 5.14], "O41": [0.54, 1.57, 6.31], "O42": [2.83, 6.67, 3.99], "O43": [5.39, 4.55, 9.18], "O44": [3.86, 10.44, 7.25], "O45": [8.47, 1.33, 7.61], "O46": [1.84, 1.09, 2.49], "O47": [6.68, 8.7, 5.5], "O48": [3.15, 2.37, 10.46], "O49": [8.86, 3.96, 2.55], "O50": [7.97, 11.05, 4.67], "O51": [1.2, -0.35, -0.07], "O52": [6.78, 8.56, 8.34], "O53": [3.13, 1.77, 7.86], "O54": [9.65, 8.81, 4.06], "O55": [5.58, 0.54, 4.77], "O56": [8.51, 3.34, 10.25], "O57": [6.19, 5.92, 7.02], "O58": [2.16, 9.14, 2.52], "O59": [5.65, 2.38, 6.96], "O60": [4.06, 10.01, 10.06], "O61": [4.07, 7.58, 6.56], "O62": [4.29, 9.35, 4.07], "O63": [10.51, 2.56, 4.36], "O64": [3.48, 7.29, 1.2], "O65": [7.12, 10.67, 10.28], "O66": [7.86, 2.65, 5.19], "O67": [10.95, 5.73, 5.14], "O68": [5.98, 4.92, 0.96], "O69": [9.68, 0.44, 2.34], "O70": [9.35, 9.18, 1.2], "O71": [4.34, 11.2, 1.99], "O72": [1.4, 8.38, 5.66], "O73": [4.21, 7.08, 9.25], "O74": [0.95, 6.62, 7.83], "O75": [9.0, 7.33, 6.73], "O76": [7.11, 1.85, 1.99], "O77": [5.32, 4.84, 4.45], "O78": [6.61, 8.07, 11.09], "O79": [1.01, 10.21, 8.31], "O80": [9.51, 10.02, 7.08], "O81": [9.87, 11.61, 9.85], "O82": [7.02, 9.69, 2.68], "O83": [9.47, 8.56, 9.65], "O84": [2.6, 5.19, 10.42], "O85": [4.55, 2.83, 2.53], "O86": [6.02, 1.85, 10.33], "O87": [9.13, 4.42, 7.02], "O88": [7.72, 5.6, 4.8], "O89": [3.25, 4.88, 7.04], "Zn90": [2.38, 8.95, 0.52], "Zn91": [7.26, 0.97, 6.08], "Zn92": [7.14, 4.77, 10.0], "Zn93": [3.66, 4.05, 3.83], "Zn94": [3.07, 9.4, 5.75], "Zn95": [8.57, 9.28, 5.63], "Zn96": [1.99, 3.18, 6.99], "Zn97": [5.28, 6.62, 10.97], "Zn98": [5.12, -0.26, 0.12], "Zn99": [5.55, 1.21, 2.92], "Zn100": [2.28, 5.76, 1.36], "Zn101": [5.82, 2.95, 1.01], "Zn102": [2.97, 2.49, 1.53], "Zn103": [9.54, 2.65, 6.36], "Zn104": [2.14, 6.77, 9.43], "Zn105": [4.55, 5.73, 8.02]}}, "gap_in_hse06_ev": 2.5, "gap_in_r2scan_ev": 1.34, "levels": [{"charges": "0/−1", "above_valence_edge_in_hse06_ev": 0.52, "below_conduction_edge_in_hse06_ev": 1.99, "above_valence_edge_in_r2scan_ev": -0.21, "notes_on_hse06": ["Here the spin changes on the atoms beside the Zn, and hardly on the Zn itself."]}], "vertical_levels": [{"from_charge": "0", "to_charge": "−1", "above_valence_edge_in_hse06_ev": 2.24, "below_conduction_edge_in_hse06_ev": 0.27}], "states_in_hse06": [{"charge": "0", "unpaired_electrons": 1, "carriers": "on or beside the defect", "lowest_of_the_charges_tried_at_fermi_levels": "below 0.52 eV", "formation_energy_in_r2scan_ev": 2.96, "bonds_of_the_added_Zn": "O at 1.92, O at 1.93, O at 1.99, O at 2.02 Å", "atoms_with_most_spin": [{"atom": "O89", "spin": 0.66, "from_the_added_atom_angstrom": 2.0, "bonds": "Zn at 1.99, In at 2.11, Zn at 2.24 Å"}, {"atom": "O77", "spin": 0.33, "from_the_added_atom_angstrom": 3.0, "bonds": "Zn at 1.93, In at 2.12, In at 2.23 Å"}], "other_minima": [{"uncorrected_energy_over_this_in_hse06_ev": -0.13, "unpaired_electrons": 1, "carriers": "some trapped elsewhere in the film"}, {"uncorrected_energy_over_this_in_hse06_ev": 0.28, "unpaired_electrons": 1}], "unpaired_electrons_tried_in_either_method": [1], "starts": {"HSE06": 3, "r²SCAN": 9}, "largest_force_ev_per_angstrom": 0.021, "relaxed_positions_of_atoms_that_moved_over_0.15_angstrom": {"Ga5": [9.1, 5.77, 5.71], "In18": [7.2, 5.2, 2.68], "In21": [6.44, 4.02, 6.08], "O38": [8.21, 6.88, 2.11], "O67": [10.8, 5.77, 5.05], "O77": [4.77, 4.91, 5.13], "O85": [4.57, 2.98, 2.58], "O88": [7.53, 5.5, 4.72], "O89": [3.2, 4.83, 6.9], "Zn96": [1.88, 3.03, 6.96]}}, {"charge": "−1", "unpaired_electrons": 0, "lowest_of_the_charges_tried_at_fermi_levels": "above 0.52 eV", "formation_energy_in_r2scan_ev": 2.76, "correction_included_in_hse06_ev": 0.16, "bonds_of_the_added_Zn": "O at 1.92, O at 1.94, O at 1.96, O at 2.05 Å", "unpaired_electrons_tried_in_either_method": [0], "starts": {"HSE06": 2, "r²SCAN": 8}, "largest_force_ev_per_angstrom": 0.011, "relaxed_positions_of_atoms_that_moved_over_0.15_angstrom": {"O89": [3.15, 4.85, 6.89]}}]}